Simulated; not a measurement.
{"formula": "Mg2In3TiS8", "space_group": "R-3m", "property": "orbital make-up of the electronic states", "method": {"name": "r²SCAN, with Löwdin's projections of the states", "program": "our DFT code", "known_error": "In our tests on 61 crystals, our DFT code and VASP agreed within 0.05 eV on a centre and 1 point on a share nine times in ten, but another choice of orbitals often changes a share by 10 to 60% of itself, and typically moves a centre by 0.1 eV, or by 0.3 for an early metal's d and 0.7 for a metal's p."}, "notes": ["Our DFT code projects the states on free atoms' orbitals, made orthogonal by Löwdin's method, and our own script averages over energy, so counts and shares are approximate.", "A shell's centre is the mean energy of the middle 80% of its filled states, over all its element's atoms, and its marks are the means around their 10% and 90% points. Its count includes its share of the bonds, so a formally empty shell has one too.", "Energies are from the valence-band top, and states are counted down to −17 eV. A shell may have gaps between its marks, so its centre is a mean and needn't be a level. Weight in a distant band can pull a mark far out, and the centre too.", "The shares of the highest filled and the lowest empty state are means over any states that are degenerate with them. Those within 0.3 eV can differ, since a flatter band nearby can outweigh that state.", "The rest of the states lies in shells that aren't named, such as most elements' outer s, or in no orbital, as between the atoms. Most metals' empty p shells aren't projected on, so their neighbours' counts and shares take in part of that weight.", "These states are calculated without spin–orbit coupling, which would split In 5p.", "The remaining notes are on the crystal's structure and ground state.", "r²SCAN can choose the wrong magnetic order, or give one to a crystal that really has none."], "caution": "The crystal's structure or ground state is in some doubt; see the notes after the results.", "structure": {"cell": {"a": 7.609, "c": 18.368}, "sites": [["Mg", "6c", 0, 0, 0.3759], ["In", "9d", 0.5, 0, 0.5], ["Ti", "3a", 0, 0, 0], ["S", "6c", 0, 0, 0.2423], ["S", "18h", 0.1546, 0.8454, 0.0815]], "relaxed_in": "r²SCAN", "starting_structure": "a calculated one from the Materials Project"}, "values": {"filled_shells": {"In 5s": {"electrons_per_atom": 0.9, "centre_eV": -7.12, "lower_mark_eV": -13.9, "upper_mark_eV": -4.7}, "In 5p": {"electrons_per_atom": 1.5, "centre_eV": null, "lower_mark_eV": null, "upper_mark_eV": -2.8}, "Ti 3d": {"electrons_per_atom": 2.5, "centre_eV": -2.36, "lower_mark_eV": -7.0, "upper_mark_eV": 0.0}, "S 3p": {"electrons_per_atom": 4.9, "centre_eV": -3.26, "lower_mark_eV": -5.6, "upper_mark_eV": -1.7}}, "shares_within_0.3_eV_of_the_valence_band_top_percent": {"Ti 3d": 82, "S 3p": 11, "In 5s": 3, "the rest": 4}, "shares_within_0.3_eV_of_the_conduction_band_bottom_percent": {"Ti 3d": 69, "In 5s": 14, "S 3p": 12, "In 5p": 1, "the rest": 4}, "shares_of_the_highest_filled_state_percent": {"Ti 3d": 83, "S 3p": 11, "In 5s": 2, "In 5p": 1, "the rest": 3}, "shares_of_the_lowest_empty_state_percent": {"Ti 3d": 42, "In 5s": 29, "S 3p": 21, "the rest": 8}, "other_spins_edge_below_the_valence_band_top_eV": 1.3, "other_spins_edge_above_the_conduction_band_bottom_eV": 0.19, "top_and_bottom_have_opposite_spins": false}, "ground_state": {"method": "r²SCAN", "program": "our DFT code", "energy_above_hull_meV_per_atom": 33, "magnetic_order": "ferromagnetic", "kind_of_order_is_decided_in_this_method": false}, "notes_on_the_results": {"notes": ["Part of In 5p lies far down, among the s bands, which pull its lower mark down to −13.7 eV, and can pull its centre too, which comes out at −7.35 eV, so neither is given as a value.", "The remaining notes are on the crystal's structure and ground state.", "The magnetic order is undecided, since the lowest states are too close to rank with confidence.", "The gap depends on the order: in r²SCAN and on the same k-points, another state, with opposed spins and no net moment, has a gap that is 0.06 eV wider.", "Without a U, the gap in r²SCAN of a compound with moments on an open d shell can be several times too narrow."]}, "run_times": {"this_property": ["Our DFT code, r²SCAN single point with density of states (14 atoms, 5×5×5 k-mesh, 9×9×9 k-mesh for the density of states, spin-polarised): 33 s on 16 vCPUs (AMD EPYC)."]}}